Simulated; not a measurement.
{"formula": "Ca3FeAlZr2SiO12", "space_group": "I-42d", "property": "band gap", "method": {"name": "HSE06, without phonons or spin–orbit coupling", "program": "dft", "known_error": "In our tests on 44 magnetic insulators of 3d metals, HSE06 missed the measured gap, mostly an edge of absorption, by 0.7 eV on average, and was usually too wide."}, "notes": ["Excitations within a partly filled d shell can absorb light far below this gap.", "Coordinates of k are in the reciprocal axes of the conventional cell.", "The remaining notes are on the crystal's structure and ground state.", "r²SCAN+U can choose the wrong magnetic order, or give one to a crystal that really has none."], "structure": {"cell": {"a": 12.604, "c": 12.425}, "sites": [["Ca", "8c", 0, 0, 0.2501], ["Ca", "8d", 0.123, 0.25, 0.125], ["Ca", "8d", 0.6264, 0.25, 0.125], ["Fe", "8d", 0.3744, 0.25, 0.125], ["Al", "8d", 0.8746, 0.25, 0.125], ["Zr", "16e", -0.0004, 0.248, 0.8752], ["Si", "4a", 0, 0, 0], ["Si", "4b", 0, 0, 0.5], ["O", "16e", 0.0266, 0.1893, 0.721], ["O", "16e", 0.0342, 0.6981, 0.029], ["O", "16e", 0.0427, 0.0938, 0.4192], ["O", "16e", 0.0478, 0.5903, 0.3317], ["O", "16e", 0.153, 0.7252, 0.8196], ["O", "16e", 0.1531, 0.2161, 0.923]], "relaxed_in": "r²SCAN+U (U = 2.5 eV on Fe)", "starting_structure": "a calculated one from the Materials Project"}, "values": {"band_gap_eV": 4.46, "gap_type": "direct", "valence_top_at": "zone-boundary point k = (1, 0, 0)", "conduction_bottom_at": "zone-boundary point k = (1, 0, 0)", "least_direct_gap_eV": 4.46, "sizes_of_the_largest_moments_within_atomic_spheres_μB": {"Fe": 3.82, "O": 0.15}}, "ground_state": {"method": "r²SCAN+U", "program": "dft", "energy_above_hull_meV_per_atom": 0, "band_gap_eV": 3.34, "magnetic_order": "antiferromagnetic"}, "run_times": {"this_property": ["HSE06 single point with band energies (80 atoms, 4 k-points, bands at 2 k-points, spin-polarised): 1.8 min on 32 vCPUs (AMD EPYC)."]}}